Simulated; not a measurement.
{"formula": "IrAgGa4", "space_group": "Cmmm", "property": "electric field gradients and quadrupole couplings", "method": {"name": "r²SCAN", "program": "dft", "known_error": "These runs use's own PAW data, which differ from the ground state's."}, "notes": ["The gradients are for atoms at rest. Vzz is the tensor's principal value of largest size. A coupling is the size of eQVzz/h, for the isotope's tabulated quadrupole moment Q (Stone, IAEA, INDC(NDS)-0833, 2021).", "Spin–orbit coupling is left out, which can move the gradients at and beside Ir. In our tests it moved some heavy elements' by next to nothing, and Bi's in Bi₂Se₃ by over half."], "caution": "Some of these results are doubtful; see the notes after them.", "values": {"sites": {"Ir": {"Vzz_1e21_V_per_m2": 11.0, "asymmetry": 0.72, "Vzz_axis": "along a", "isotope": "191Ir", "quadrupole_coupling_size_MHz": 216, "highest_NQR_line_MHz": 117}, "Ag": {"Vzz_1e21_V_per_m2": -7.4, "asymmetry": 0.41}, "Ga": {"Vzz_1e21_V_per_m2": -9.47, "asymmetry": 0.69, "isotope": "69Ga", "quadrupole_coupling_size_MHz": 39.1, "highest_NQR_line_MHz": 21.1}}}, "structure": {"cell": {"a": 6.58, "b": 11.073, "c": 2.882}, "sites": [["Ir", "2a", 0, 0, 0], ["Ag", "2b", 0.5, 0, 0], ["Ga", "8q", 0.225, 0.1398, 0.5]], "relaxed_in": "r²SCAN", "starting_structure": "a calculated one from the Alexandria database"}, "ground_state": {"method": "r²SCAN", "program": "dft", "energy_above_hull_meV_per_atom": 97, "magnetic_order": "none"}, "notes_on_the_results": {"notes": ["By Löwdin's projections in the DFT code, Ir's d orbitals hold 8.11 electrons, and dxy + dx²−y² − (dxz + dyz)/2 − dz² is −0.09, with z along the axis of Vzz. These counts move charge from anions to cations, so they compare only between sites with like neighbours, and to about 0.03 electron. A positive imbalance makes Vzz more positive, but uneven p orbitals, which aren't counted, often outweigh it.", "The gradient at Ir is less sure than the known error says.", "At Ag and Ga, a coarser mesh of k-points may change the gradient by up to a quarter, or by 0.04 × 10²¹ V/m² where it is small."]}, "run_times": {"this_property": ["r²SCAN single point with electric field gradients (6 atoms, 3,840 k-points): 32 s on 4 vCPUs (Intel Xeon).", "r²SCAN single point with electric field gradients on a coarser k-mesh as a check (6 atoms, 1,728 k-points): 38 s on 4 vCPUs (Intel Xeon).", "r²SCAN single point (6 atoms, 896 k-points): 33 s on 4 vCPUs (Intel Xeon).", "Together these used 6.9 vCPU-minutes."]}}